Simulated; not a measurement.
{"material": "Hf0.5Zr0.5O2 with Sb on 12.5% of the cation sites and compensating vacancies on 3.12% of the O sites, stress-free", "series": ["Hf0.5Zr0.5O2 with 4 X on cation sites and 2 anion vacancies, in a cell of 32 formula units, stress-free: the element X changes", "Hf0.5Zr0.5O2 with 2n Sb on cation sites and n anion vacancies, in a cell of 32 formula units, stress-free: the number n changes", "Fluorite oxides with 4 Sb on cation sites and 2 anion vacancies, in a cell of 32 formula units, stress-free: the host changes"], "method": "Plane-wave PAW DFT in our DFT code, with static nuclei, in a neutral periodic cell of 32 formula units, Hf14Zr14Sb4O62. Structures were searched with the learned potential PET-MAD, which also proposed the steps, and relaxed on r²SCAN+rVV10's forces at the k-point (¼, ¼, ¼). Values in r²SCAN, PBEsol and LDA are each relaxed again in that functional, on its own lattice, and HSE06's are single points on the r²SCAN+rVV10 structures. Energies, gaps and charges are taken on four k-points that include Γ, after a search for lower electronic states, which also tries spin in the main method, and in the others if the gap is narrow. A gap is between the last filled and the first empty level there, a defect's included. The smooth cutoff is centred at 570 eV, or 510 eV in HSE06. The cell's edges are free and its angles held. The polar phase's long axis is a, its polar and spacer layers alternate along b, and its polar axis is c. Space groups are those of the pure oxides. The starting state was tested for a plateau by relaxing its atoms further, towards 0.001 eV/Å, and then its cell if they moved, and any fall of over 0.5 meV per formula unit was kept. The reversed states and any minimum on a route weren't tested so. The cations are in one fixed quasi-random arrangement. Coordinations are Hoppe's effective ones, with their weighted bond lengths. The dopants' and vacancies' sites aren't searched again in the reversed state, so it can differ in energy. Uniform reversal is a climbing elastic band on which the rows of anions along c are held in step, as is the ions' net shift along a and b. The atoms are otherwise free. A barrier is its top over the starting state. That top wasn't tested for a second unstable direction, so a lower way may lie beside it. The polarisation is half the charge that a reversal moves along c, by Berry phases. Those phases, and the images' and the reversed state's energies, are at (¼, ¼, ¼). The steepest slope is the field along c at which the band's own path would run downhill throughout. Nothing is relaxed in a field, so it only estimates the intrinsic coercive field. Real films switch by nuclei and moving walls, at lower fields. The free path holds no atoms, and its barrier depends on the cell's size. It was searched with PET-MAD, on which its way between the saddles rests. The other methods have only the saddle that is highest in the main one.", "known_errors": ["The checks against measurements give mean differences, for r²SCAN+rVV10 unless another method is named. Our marks were set beforehand. A value's is in brackets, and changes between compositions or stresses have to be within 50% of their size, with 80% going the right way.", "The polarisation by the tetragonal route, against spontaneous ones inferred from Y-doped HfO2 films: 12% off on 3 values (mark 20%). This met our marks.", "That polarisation, against √3 times the remanent one of (111) HfO2 films with Ce, Y or Zr: 2.1 times as large on 5 values (mark 20%); the changes are 46% off; 2 of 2 go the right way. This missed our marks. A remanent value counts only the part of a film that is polar and switches.", "The steepest slope of a uniform reversal's energy against its polarisation, on the route where it's least, against the coercive fields along c of (111) HfO2 films with Ce, Y or Zr: 7.7 times as large on 5 values (mark 50%). This missed our marks. Films switch by nuclei and moving walls.", "Barriers have no measured values. Other dopants weren't checked, nor the effects of vacancies or strain.", "VASP's r²SCAN+rVV10 differs by 4% on 22 barriers (of 74 meV per formula unit on average).", "In undoped crystals, on 24 barriers (of 106 meV per formula unit on average), the differences from the RPA are 5% for r²SCAN+rVV10, 7% for r²SCAN, 5% for PBEsol, 9% for LDA and 12% for HSE06.", "The free path is searched twice, the second time harder, and the lower sound one is kept. ", "Our DFT code warns that the Berry phases' mesh is coarse, but 2×2×4 k-points changed 15 polarisations by 0.3% at most.", "Another quasi-random arrangement of the dopants changed 48 uniform barriers by 11% on average, and 37 meV per formula unit at most."], "starting_state": {"r²SCAN+rVV10": {"a_b_c_A": [5.321, 5.071, 5.094], "volume_per_cation_site_A3": 34.37, "by_element": {"Sb": {"coordination": 4.7, "bond_A": 2.142, "bader_charge_e": 2.01}, "Hf": {"coordination": 6.5, "bond_A": 2.123, "bader_charge_e": 2.73}, "Zr": {"coordination": 6.4, "bond_A": 2.134, "bader_charge_e": 2.68}, "O": {"coordination": 3.2, "bond_A": 2.13, "bader_charge_e": -1.35}}, "mean_anion_shifts_from_fluorite_A": {"tetragonal_along_a": 0.383, "polar_along_c": 0.235, "antipolar_along_c": 0.275}}, "gap_eV": {"r²SCAN+rVV10": 2.69, "HSE06": 3.42}}, "uniform_reversal": {"by the tetragonal structure": {"motion": "The threefold oxygens go back through their fluorite sites, and the same layers end polar.", "barrier_meV_per_formula_unit": {"r²SCAN+rVV10": 49.5, "r²SCAN": 51.0, "PBEsol": 46.2, "LDA": 43.1, "HSE06": 49.7}, "polarisation_uC_per_cm2": {"r²SCAN+rVV10": 37.2, "r²SCAN": 34.8, "PBEsol": 38.4, "LDA": 40.7}, "steepest_slope_as_a_field_there_and_back_MV_per_cm": {"r²SCAN+rVV10": [15.4, 8.8], "r²SCAN": [16.5, 8.5], "PBEsol": [15.0, 8.6], "LDA": [12.6, 7.6]}, "reversed_state's_energy_meV_per_formula_unit": {"r²SCAN+rVV10": 27.2, "r²SCAN": 26.7, "PBEsol": 25.8, "LDA": 26.9}, "r²SCAN+rVV10": {"band": "It began as a straight one by the undistorted tetragonal structure, since a band by way of the relaxed tetragonal minimum was higher.", "anions'_mean_travel_against_the_cations_A": 0.441, "effective_charge_of_an_anion_over_that_travel_e": -1.87, "images": {"charge_switched_uC_per_cm2": [0.0, 4.8, 9.4, 16.8, 24.5, 23.5, 39.7, 46.4, 54.8, 59.5, 65.0, 70.0, 74.4], "energy_meV_per_formula_unit": [0.0, 6.1, 20.9, 35.0, 38.8, 38.7, 42.6, 45.1, 49.5, 47.9, 41.1, 31.7, 27.2], "largest_force_left_eV_per_A": 0.06}}, "top": {"r²SCAN+rVV10": {"a_b_c_A": [5.278, 5.096, 5.094], "volume_per_cation_site_A3": 34.26, "by_element": {"Sb": {"coordination": 4.4, "bond_A": 2.126, "bader_charge_e": 2.01}, "Hf": {"coordination": 6.3, "bond_A": 2.124, "bader_charge_e": 2.73}, "Zr": {"coordination": 6.0, "bond_A": 2.123, "bader_charge_e": 2.68}, "O": {"coordination": 3.1, "bond_A": 2.125, "bader_charge_e": -1.35}}, "mean_anion_shifts_from_fluorite_A": {"tetragonal_along_a": 0.328, "polar_along_c": -0.084, "antipolar_along_c": -0.097}}, "gap_eV": {"r²SCAN+rVV10": 2.64, "HSE06": 3.38}}}, "with the layers changing roles": {"motion": "The spacer layers turn polar as the polar ones turn into spacers. Halfway is the Pbcn structure, or the tetragonal one where the antipolar shift vanishes.", "barrier_meV_per_formula_unit": {"r²SCAN+rVV10": 47.0, "r²SCAN": 45.4, "PBEsol": 39.5, "LDA": 35.0, "HSE06": 45.7}, "polarisation_uC_per_cm2": {"r²SCAN+rVV10": 39.6, "r²SCAN": 36.6, "PBEsol": 40.8, "LDA": 43.6}, "steepest_slope_as_a_field_there_and_back_MV_per_cm": {"r²SCAN+rVV10": [11.1, 5.6], "r²SCAN": [8.2, 4.2], "PBEsol": [10.1, 3.5], "LDA": [12.8, 3.8]}, "reversed_state's_energy_meV_per_formula_unit": {"r²SCAN+rVV10": 34.8, "r²SCAN": 35.8, "PBEsol": 29.6, "LDA": 28.6}, "antipolar_shift_near_halfway_A": {"r²SCAN+rVV10": 0.1, "r²SCAN": 0.18, "PBEsol": 0.06, "LDA": 0.05}, "r²SCAN+rVV10": {"anions'_mean_travel_against_the_cations_A": 0.469, "effective_charge_of_an_anion_over_that_travel_e": -1.87, "images": {"charge_switched_uC_per_cm2": [0.0, 0.8, 2.8, 6.4, 11.0, 18.0, 25.7, 35.1, 45.2, 52.3, 57.9, 71.7, 79.3], "energy_meV_per_formula_unit": [0.0, 0.1, 1.7, 7.8, 18.4, 33.2, 41.6, 44.5, 46.5, 46.5, 46.9, 42.4, 34.8], "largest_force_left_eV_per_A": 0.03}}, "top": {"r²SCAN+rVV10": {"a_b_c_A": [5.272, 5.1, 5.112], "volume_per_cation_site_A3": 34.36, "by_element": {"Sb": {"coordination": 4.9, "bond_A": 2.169, "bader_charge_e": 2.02}, "Hf": {"coordination": 6.3, "bond_A": 2.119, "bader_charge_e": 2.73}, "Zr": {"coordination": 6.3, "bond_A": 2.139, "bader_charge_e": 2.69}, "O": {"coordination": 3.2, "bond_A": 2.133, "bader_charge_e": -1.35}}, "mean_anion_shifts_from_fluorite_A": {"tetragonal_along_a": 0.319, "polar_along_c": -0.101, "antipolar_along_c": 0.149}}, "gap_eV": {"r²SCAN+rVV10": 2.6, "HSE06": 3.34}}}, "across the cation planes": {"motion": "The threefold oxygens go on through a plane of cations, by the Pbcm structure. That moves charge the opposite way to the other two routes.", "barrier_meV_per_formula_unit": {"r²SCAN+rVV10": 169.7, "r²SCAN": 182.1, "PBEsol": 164.2, "LDA": 158.7, "HSE06": 199.8}, "polarisation_uC_per_cm2": {"r²SCAN+rVV10": 75.4, "r²SCAN": 77.1, "PBEsol": 74.5, "LDA": 74.2}, "steepest_slope_as_a_field_there_and_back_MV_per_cm": {"r²SCAN+rVV10": [17.2, 13.9], "r²SCAN": [17.8, 14.5], "PBEsol": [17.3, 13.6], "LDA": [17.5, 13.7]}, "reversed_state's_energy_meV_per_formula_unit": {"r²SCAN+rVV10": 34.9, "r²SCAN": 38.7, "PBEsol": 31.6, "LDA": 28.6}, "r²SCAN+rVV10": {"anions'_mean_travel_against_the_cations_A": 0.788, "effective_charge_of_an_anion_over_that_travel_e": -2.12, "images": {"charge_switched_uC_per_cm2": [0.0, 8.1, 19.9, 36.1, 56.3, 78.9, 98.4, 116.3, 130.8, 142.9, 150.8], "energy_meV_per_formula_unit": [0.0, 9.2, 46.2, 103.1, 151.3, 169.8, 155.9, 112.7, 70.3, 43.5, 34.9], "largest_force_left_eV_per_A": 0.06}}, "top": {"r²SCAN+rVV10": {"a_b_c_A": [5.302, 5.013, 5.044], "volume_per_cation_site_A3": 33.52, "by_element": {"Sb": {"coordination": 4.8, "bond_A": 2.162, "bader_charge_e": 2.0}, "Hf": {"coordination": 6.3, "bond_A": 2.12, "bader_charge_e": 2.71}, "Zr": {"coordination": 6.1, "bond_A": 2.131, "bader_charge_e": 2.67}, "O": {"coordination": 3.1, "bond_A": 2.119, "bader_charge_e": -1.34}}, "mean_anion_shifts_from_fluorite_A": {"tetragonal_along_a": 0.383, "polar_along_c": 0.645, "antipolar_along_c": 0.648}}, "gap_eV": {"r²SCAN+rVV10": 2.64, "HSE06": 3.36}}}}, "easiest_uniform_route": {"r²SCAN+rVV10": "with the layers changing roles", "r²SCAN": "with the layers changing roles", "PBEsol": "with the layers changing roles", "HSE06": "with the layers changing roles"}, "lowest_free_path_found": {"search": "PET-MAD relaxed 14 paths, towards 3 reversed states. The one that was kept, by its r²SCAN+rVV10 top, began as the route by the tetragonal structure, taken as a moving front. It has 3 high summits in PET-MAD, of which r²SCAN+rVV10 refined 1.", "barrier_meV_per_formula_unit": {"r²SCAN+rVV10": 32.7, "r²SCAN": 34.1, "PBEsol": 31.3, "LDA": 27.6, "HSE06": 31.9}, "r²SCAN+rVV10": {"barrier_eV_per_cell": 1.05, "barrier_over_the_lowest_uniform_one": 0.7, "rows_of_oxygen_at_the_top": {"under a fifth of the way": 0, "on their way": 4, "over four fifths of the way": 4}}, "top": {"r²SCAN+rVV10": {"a_b_c_A": [5.272, 5.095, 5.102], "volume_per_cation_site_A3": 34.26, "by_element": {"Sb": {"coordination": 3.9, "bond_A": 2.093, "bader_charge_e": 1.99}, "Hf": {"coordination": 6.5, "bond_A": 2.13, "bader_charge_e": 2.73}, "Zr": {"coordination": 6.1, "bond_A": 2.125, "bader_charge_e": 2.68}, "O": {"coordination": 3.1, "bond_A": 2.126, "bader_charge_e": -1.35}}, "mean_anion_shifts_from_fluorite_A": {"tetragonal_along_a": 0.333, "polar_along_c": -0.114, "antipolar_along_c": -0.12}}, "gap_eV": {"r²SCAN+rVV10": 2.79, "HSE06": 3.55}}}, "changes": {"from": "Hf0.5Zr0.5O2, stress-free", "the barrier to uniform reversal by the tetragonal structure, in meV per formula unit": {"r²SCAN+rVV10": -12.7, "r²SCAN": -10.1, "PBEsol": -13.0, "LDA": -13.8, "HSE06": -9.7, "methods_agree_on_the_sign": "yes"}, "the barrier to uniform reversal with the layers changing roles, in meV per formula unit": "Not compared, as the two cases' bands pass by different structures halfway.", "the barrier to uniform reversal across the cation planes, in meV per formula unit": {"r²SCAN+rVV10": 21.5, "r²SCAN": 20.3, "PBEsol": 11.8, "LDA": 10.4, "HSE06": 18.3, "methods_agree_on_the_sign": "yes"}, "the barrier on the lowest free path found, in meV per formula unit": {"methods_agree_on_the_sign": "yes", "note": "The two paths lead to different reversed states, by different routes, which the methods can rank differently."}, "the polarisation that reverses by the tetragonal structure, in μC/cm²": {"r²SCAN+rVV10": -16.6, "r²SCAN": -17.2, "PBEsol": -16.1, "LDA": -16.0, "methods_agree_on_the_sign": "yes"}, "the polarisation that reverses across the cation planes, in μC/cm²": {"r²SCAN+rVV10": 8.1, "r²SCAN": 8.6, "PBEsol": 7.5, "LDA": 7.5, "methods_agree_on_the_sign": "yes"}}, "r²SCAN+rVV10_structure_at_the_top_with_the_layers_changing_roles": {"cell_A": [[10.544, 0.0, 0.0], [0.0, 10.199, 0.0], [0.0, 0.0, 10.224]], "fractional_positions": {"Sb": "0.0068 0.9991 0.0324; 0.2323 0.5054 0.2662; 0.5222 0.4944 0.5135; 0.4928 0.7435 0.7642", "Hf": "0.0134 0.0002 0.5274; 0.9954 0.2607 0.7754; 0.0189 0.4917 0.5231; 0.9802 0.7582 0.2753; 0.2670 0.2614 0.5275; 0.2545 0.7651 0.5115; 0.4916 0.2456 0.2759; 0.4933 0.2620 0.7826; 0.5072 0.5187 0.0161; 0.4920 0.7640 0.2736; 0.7460 0.9941 0.7755; 0.7545 0.2433 0.0095; 0.7674 0.2607 0.5318; 0.7560 0.7547 0.0141", "Zr": "0.9802 0.2559 0.2730; 0.0016 0.5074 0.0155; 0.9990 0.7604 0.7737; 0.2350 0.0034 0.2770; 0.2521 0.9935 0.7630; 0.2440 0.2324 0.9991; 0.2423 0.4929 0.7821; 0.2622 0.7597 0.0245; 0.5040 0.0081 0.0195; 0.5165 0.9960 0.5291; 0.7376 0.0054 0.2708; 0.7371 0.5056 0.2681; 0.7474 0.4953 0.7778; 0.7700 0.7634 0.5251", "O": "0.1504 0.1180 0.1310; 0.0710 0.1057 0.3672; 0.1768 0.1025 0.6107; 0.1183 0.1309 0.8664; 0.0783 0.3724 0.1453; 0.1458 0.3653 0.4065; 0.1122 0.3672 0.6512; 0.1359 0.3726 0.9011; 0.1601 0.6137 0.1134; 0.0864 0.6061 0.3657; 0.2041 0.6056 0.6182; 0.0925 0.6117 0.8666; 0.1037 0.8622 0.1550; 0.1379 0.8699 0.4003; 0.1132 0.8673 0.6461; 0.1556 0.8648 0.8881; 0.3962 0.1650 0.1236; 0.3289 0.1437 0.3742; 0.4252 0.1355 0.6351; 0.3586 0.1191 0.8823; 0.4067 0.3663 0.4131; 0.3555 0.3688 0.6725; 0.3876 0.3723 0.9230; 0.4161 0.6589 0.1193; 0.3286 0.6562 0.3616; 0.3494 0.6199 0.8875; 0.3485 0.9033 0.1407; 0.3933 0.8884 0.3974; 0.3597 0.8798 0.6369; 0.4061 0.8701 0.8927; 0.6422 0.1319 0.1337; 0.5790 0.1031 0.3739; 0.6806 0.1018 0.6165; 0.6050 0.1275 0.8815; 0.5521 0.3958 0.1624; 0.6499 0.3747 0.4053; 0.6183 0.3538 0.6548; 0.6372 0.3800 0.9056; 0.6611 0.6175 0.1216; 0.5805 0.6120 0.3636; 0.6918 0.6083 0.6233; 0.6084 0.6324 0.8833; 0.5949 0.8810 0.1462; 0.6464 0.8646 0.3946; 0.6179 0.8662 0.6509; 0.6460 0.8855 0.9054; 0.8890 0.1328 0.1318; 0.8211 0.1533 0.3724; 0.9296 0.1571 0.6144; 0.8494 0.1382 0.8646; 0.8210 0.3727 0.1471; 0.8981 0.3921 0.3995; 0.8683 0.3949 0.6502; 0.8893 0.3756 0.9005; 0.9082 0.6363 0.1290; 0.8309 0.6502 0.3687; 0.9430 0.6556 0.6083; 0.8517 0.6271 0.8802; 0.8432 0.8721 0.1569; 0.8950 0.8920 0.4025; 0.8678 0.8952 0.6504; 0.8834 0.8683 0.8935"}}, "run_times": ["tighter r²SCAN+rVV10 relaxations of the phases in our DFT code, 15 runs (94 atoms): 58 to 580 s each on 8 vCPUs (AMD EPYC, Intel Xeon).", "one route's r²SCAN+rVV10 relaxations and elastic bands in our DFT code, with starts and steps from PET-MAD, 4 runs (94 atoms): 885 to 4,362 s each on 8 vCPUs (AMD EPYC, Intel Xeon).", "a search for paths with PET-MAD, and its r²SCAN+rVV10 saddles in our DFT code, 2 runs (94 atoms): 1,143 to 1,722 s each on 16 vCPUs (Intel Xeon).", "r²SCAN+rVV10 single points in our DFT code, with a search for lower electronic states and Bader charges (94 atoms): 1,510 s on 16 vCPUs (Intel Xeon).", "the phases, bands and saddle relaxed again in r²SCAN, in our DFT code, with steps from PET-MAD (94 atoms): 5,677 s on 8 vCPUs (Intel Xeon).", "tighter r²SCAN relaxations of the phases in our DFT code (94 atoms): 1,377 s on 8 vCPUs (Intel Xeon).", "r²SCAN single points in our DFT code, with a search for lower electronic states (94 atoms): 742 s on 8 vCPUs (AMD EPYC).", "the phases, bands and saddle relaxed again in PBEsol, in our DFT code, with steps from PET-MAD (94 atoms): 4,307 s on 8 vCPUs (Intel Xeon).", "tighter PBEsol relaxations of the phases in our DFT code (94 atoms): 432 s on 8 vCPUs (Intel Xeon).", "PBEsol single points in our DFT code, with a search for lower electronic states (94 atoms): 416 s on 8 vCPUs (Intel Xeon).", "the phases, bands and saddle relaxed again in LDA, in our DFT code, with steps from PET-MAD (94 atoms): 3,273 s on 8 vCPUs (AMD EPYC).", "tighter LDA relaxations of the phases in our DFT code (94 atoms): 361 s on 8 vCPUs (Intel Xeon).", "LDA single points in our DFT code, with a search for lower electronic states (94 atoms): 467 s on 8 vCPUs (AMD EPYC).", "HSE06 single points in our DFT code, with a search for lower electronic states (94 atoms): 2,607 s on 16 vCPUs (AMD EPYC).", "r²SCAN+rVV10 single points in our DFT code, with a search for lower electronic states and Berry phases (94 atoms): 1,163 s on 16 vCPUs (AMD EPYC).", "r²SCAN single points in our DFT code, with a search for lower electronic states and Berry phases (94 atoms): 9,692 s on 8 vCPUs (Intel Xeon).", "PBEsol single points in our DFT code, with a search for lower electronic states and Berry phases (94 atoms): 815 s on 8 vCPUs (Intel Xeon).", "LDA single points in our DFT code, with a search for lower electronic states and Berry phases (94 atoms): 603 s on 8 vCPUs (AMD EPYC).", "r²SCAN+rVV10 single points in our DFT code, with a search for lower electronic states, 2 runs (94 atoms): 150 to 209 s each on 16 vCPUs (AMD EPYC, Intel Xeon)."]}